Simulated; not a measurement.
{"molecule": "BH2(OH)", "what": "The cross section and rate for the ionisation of hydroxyborane by electrons, with its polarisability, in the gas", "formula": "H3BO", "ligands": {"OH": "hydroxo"}, "about": "Each species is calculated as one molecule in vacuum, in its lowest form found. Molecules are chosen to fill series, and some have never been made.", "series": ["The ions of MH2(OH), in the gas", "The ions of B(OH)X2, in the gas", "The ions of BH2X, in the gas", "The ions of BHₙ(OH), in the gas", "The ions of BH₃₋ₙ(OH)ₙ, in the gas"], "method": {"structure": "The lowest form found of the neutral, a singlet, from starts that the learned potential OrbMol-v2 proposed. It was relaxed in ωB97X-D3(BJ), in PySCF.", "cross_section": "The binary-encounter-Bethe (BEB) model of Kim and Rudd (Phys. Rev. A 50, 3954), a formula with no fitted constant, on the binding and kinetic energies of Hartree–Fock orbitals from PySCF 2.15.1. Those are in def2-TZVP. The level with the largest share (98%) of the orbital that ωB97X-D3(BJ)'s ion lacks is moved to ωB97M-V's vertical ionisation energy, as is any that lies above that, and the others keep Hartree–Fock's energies, which are often too deep. The rates depend strongly on those levels, so they're rougher than the peak. It's the total over all the ions that a collision gives, but leaves out excitation followed by autoionisation. Orbitals of like energies are listed together.", "on_G₀W₀'s_levels": "The same sum, on ωB97X-D3(BJ)'s orbitals in that basis, with their binding energies from PySCF's G₀W₀ (density-fitted, by analytic continuation), and with no level moved. Each estimates a band of the photoelectron spectrum, without spin–orbit coupling, though beyond about 20 eV a real band often breaks up into satellites. Levels that DFT puts deeper than 40 eV only keep DFT's energies, and are marked so. A level's make-up is Löwdin's, in the free atoms' orbitals.", "dipole_and_polarisability": "ωB97M-V without its VV10 term, in PySCF, with all electrons in x2c-TZVPPall and diffuse functions. The polarisability is the electronic part alone, from the dipole in small static fields."}, "checks_against_measurements": ["On 13 measured peak cross sections of main-group molecules (etchants, CO2 and halides of Si, Ga, Ge and Sn), BEB on Hartree–Fock's levels is off by a mean of 1.54 Å² (20.6%), and it misses the limits that were set beforehand (20% in values, 50% in their differences, and 85% of those with the right sign). Its mean signed error is -9.8%, and its largest is 3.71 Å². Its differences between related molecules are 38% off, and 10 of the 11 that are clearly not zero have the right sign. On those 13, BEB on G₀W₀'s levels is off by 22.7%, and misses the limits too. On 7 more (alcohols, oxides of nitrogen and C2H2), which are too few to judge, the two are off by 12.5% and 20.6%, or 16.1% and 19.5% with a rough value for SiMe4.", "The rates, and the cross sections away from the peak, aren't checked.", "On 240 measured photoelectron bands up to 20 eV, of 50 small closed-shell molecules with no metal (matched in order), G₀W₀ is off by a mean of 0.24 eV (1.6%) and at most 1.0 eV, which passes the limit of 3% that was set beforehand. On 58 measured first bands of closed shells, many with heavy atoms, G₀W₀ is off by a mean of 0.15 eV (1.3%) and at most 0.5 eV, which passes the limit of 3% that was set beforehand. Radicals' aren't checked.", "On 16 measured polarisabilities (of hydrides, halides, three metallocenes and OsO4), ωB97M-V is off by a mean of 0.31 Å³ (3.6%), which passes the limit of 6% that was set beforehand, as do its trends. It had no case like this one, so this counts as unchecked."], "vertical_ionisation_energy_eV": {"ωB97M-V": 11.94, "PBE0-D3(BJ)": 11.78, "r²SCAN-D4": 11.6, "B2GP-PLYP-D3(BJ)": 11.96, "CCSD(T)": 12.14}, "Hartree–Fock_orbitals_[binding_eV,kinetic_eV,electrons]": [[12.6, 29.9, 2, "moved to the ionisation energy"], [14.8, 55.5, 2], [15.7, 38.4, 2], [17.7, 41.8, 2], [20.9, 48.4, 2], [37.4, 72.7, 2], [207.4, 296.7, 2], [560.0, 794.4, 2]], "BEB_cross_section_Å²": {"12 eV": 0.0055, "15 eV": 0.285, "20 eV": 1.1, "30 eV": 2.54, "50 eV": 3.8, "70 eV": 4.16, "100 eV": 4.15, "200 eV": 3.42, "500 eV": 2.06, "1000 eV": 1.27}, "its_peak": {"eV": 83, "Å²": 4.2}, "BEB_rate_coefficient_for_Maxwellian_electrons_m³_per_s": {"kT = 2 eV": {"value": 4.2e-17, "with_the_methods'_highest_and_lowest_ionisation_energies": [3.8e-17, 5e-17]}, "kT = 3 eV": {"value": 4.6e-16, "with_the_methods'_highest_and_lowest_ionisation_energies": [4.3e-16, 5.2e-16]}, "kT = 5 eV": {"value": 3.9e-15, "with_the_methods'_highest_and_lowest_ionisation_energies": [3.7e-15, 4.2e-15]}, "kT = 10 eV": {"value": 2.4e-14, "with_the_methods'_highest_and_lowest_ionisation_energies": [2.4e-14, 2.5e-14]}}, "on_G₀W₀'s_levels": {"G₀W₀_levels_[binding_eV,kinetic_eV,electrons,make-up]": [[12.2, 33.9, 2, "46% H 1s, 24% B 2p"], [13.8, 55.7, 2, "86% O 2p"], [14.8, 40.9, 2, "44% O 2p, 26% H 1s"], [16.5, 38.1, 2, "31% O 2p, 30% H 1s"], [19.8, 49.5, 2, "62% O 2p, 20% H 1s"], [32.7, 73.4, 2, "69% O 2s"], [187.0, 296.2, 2, "99% B 1s", "DFT's"], [523.7, 793.8, 2, "100% O 1s", "DFT's"]], "BEB_cross_section_Å²": {"15 eV": 0.284, "20 eV": 1.21, "30 eV": 2.73, "50 eV": 4.06, "70 eV": 4.43, "100 eV": 4.41, "200 eV": 3.62, "500 eV": 2.19, "1000 eV": 1.34}, "its_peak": {"eV": 82, "Å²": 4.47}, "BEB_rate_coefficient_for_Maxwellian_electrons_m³_per_s": {"kT = 2 eV": 4e-17, "kT = 3 eV": 4.8e-16, "kT = 5 eV": 4.1e-15, "kT = 10 eV": 2.6e-14}, "agreement": "Its first level, at 12.23 eV, is 2% above ωB97M-V's vertical ionisation energy. Its peak is 6% above that on Hartree–Fock's levels, and its rate at kT = 3 eV is 4% above theirs."}, "in_ωB97M-V": {"dipole_moment_D": 1.54, "mean_polarisability_Å³": 3.18}, "atoms_in_ωB97X-D3(BJ)_Å": "B 0.000 0.000 0.000; H 0.407 -1.120 -0.106; H -0.413 0.632 -0.936; O 0.020 0.544 1.241; H -0.317 1.444 1.269", "run_times": ["ωB97X-D3(BJ) relaxations of a neutral species, with its vibrations, and its single points in four functionals and with spin–orbit coupling, and its ions at that structure, its Hartree–Fock orbitals and its dipole in small fields, in PySCF (5 atoms): 35 s on 4 vCPUs (AMD EPYC).", "ωB97X-D3(BJ) single points of a neutral and its cation, with the neutral's Hartree–Fock orbitals and G0W0 levels, in PySCF (5 atoms): 12 s on 4 vCPUs (AMD EPYC)."]}